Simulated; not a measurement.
{"formula": "MgMnV4O12", "space_group": "C2", "property": "electric field gradients and quadrupole couplings", "method": {"name": "r²SCAN+U (U = 1.7 eV on Mn and 1 eV on V)", "program": "dft", "known_error": "In our tests on 74 crystals, none a known magnet or with a U, 83 quadrupole couplings lay typically 10% from the measured ones, but small ones can be far off, and in four salts with nearly degenerate d orbitals Fe's Mössbauer splittings were mostly 1.6 to 3 times too large."}, "notes": ["The gradients are for atoms at rest. Vzz is the tensor's principal value of largest size. A coupling is the size of eQVzz/h, for the isotope's tabulated quadrupole moment Q (Stone, IAEA, INDC(NDS)-0833, 2021). A site's number counts its element's sites in the structure's order.", "The gradients are those of the magnetic state, whose order, uneven filling of the orbitals or slight distortion can give a site a gradient or an asymmetry that the structure's symmetry forbids. Where it makes a site's atoms differ, the largest is given. An NQR line leaves out the hyperfine field of that order, which would split it.", "The remaining notes are on the crystal's structure and ground state.", "In our tests on oxides of divalent Mn or Ni, the gap in r²SCAN with a U was mostly too narrow, by up to 1.8 eV.", "r²SCAN+U can choose the wrong magnetic order, or give one to a crystal that really has none."], "caution": "Some of these results are doubtful; see the notes after them.", "structure": {"cell": {"a": 10.07, "b": 9.054, "c": 5.814, "beta": 110.85}, "sites": [["Mg", "2a", 0, 0, 0], ["Mn", "2b", 0, 0.8253, 0.5], ["V", "4c", 0.2017, 0.3229, 0.9932], ["V", "4c", 0.2032, 0.5014, 0.4971], ["O", "4c", 0.1182, 0.9897, 0.383], ["O", "4c", 0.1196, 0.835, 0.8957], ["O", "4c", 0.1366, 0.407, 0.6996], ["O", "4c", 0.1413, 0.4191, 0.202], ["O", "4c", 0.1466, 0.1511, 0.9734], ["O", "4c", 0.1503, 0.6743, 0.4736]], "relaxed_in": "r²SCAN+U (U = 1.7 eV on Mn and 1 eV on V)", "starting_structure": "a calculated one from the Materials Project"}, "values": {"sites": {"Mg": {"Vzz_1e21_V_per_m2": -0.36, "asymmetry": 0.47, "isotope": "25Mg", "quadrupole_coupling_size_MHz": 1.72, "highest_NQR_line_MHz": 0.496}, "Mn": {"Vzz_1e21_V_per_m2": -1.77, "asymmetry": 0.84, "isotope": "55Mn", "quadrupole_coupling_size_MHz": 14.1, "highest_NQR_line_MHz": 3.83}, "V1": {"Vzz_1e21_V_per_m2": -4.23, "asymmetry": 0.3, "Vzz_axis": "at 19° to its shortest bond (to O)", "isotope": "51V", "quadrupole_coupling_size_MHz": 5.32, "highest_NQR_line_MHz": 1.13}, "V2": {"Vzz_1e21_V_per_m2": -3.59, "asymmetry": 0.28, "Vzz_axis": "at 18° to its shortest bond (to O)", "isotope": "51V", "quadrupole_coupling_size_MHz": 4.51, "highest_NQR_line_MHz": 0.959}, "O1": {"Vzz_1e21_V_per_m2": -3.68, "asymmetry": 0.49, "isotope": "17O", "quadrupole_coupling_size_MHz": 2.28, "highest_NQR_line_MHz": 0.656}, "O2": {"Vzz_1e21_V_per_m2": -4.02, "asymmetry": 0.38, "isotope": "17O", "quadrupole_coupling_size_MHz": 2.49, "highest_NQR_line_MHz": 0.727}, "O3": {"Vzz_1e21_V_per_m2": 3.92, "asymmetry": 0.25, "isotope": "17O", "quadrupole_coupling_size_MHz": 2.43, "highest_NQR_line_MHz": 0.719}, "O4": {"Vzz_1e21_V_per_m2": 4.06, "asymmetry": 0.22, "isotope": "17O", "quadrupole_coupling_size_MHz": 2.51, "highest_NQR_line_MHz": 0.747}, "O5": {"Vzz_1e21_V_per_m2": -2.11, "asymmetry": 0.68, "isotope": "17O", "quadrupole_coupling_size_MHz": 1.31, "highest_NQR_line_MHz": 0.364}, "O6": {"Vzz_1e21_V_per_m2": 2.76, "asymmetry": 0.87, "isotope": "17O", "quadrupole_coupling_size_MHz": 1.71, "highest_NQR_line_MHz": 0.462}}}, "ground_state": {"method": "r²SCAN+U", "program": "dft", "energy_above_hull_meV_per_atom": 0, "magnetic_order": "ferromagnetic", "kind_of_order_is_decided_in_this_method": false}, "notes_on_the_results": {"notes": ["By Löwdin's projections, V1's d orbitals hold 3.21 electrons, and dxy + dx²−y² − (dxz + dyz)/2 − dz² is −0.21, with z along the axis of Vzz; V2's d orbitals hold 3.21 electrons, and dxy + dx²−y² − (dxz + dyz)/2 − dz² is −0.19, with z along the axis of Vzz. These counts move charge from anions to cations, so they compare only between sites with like neighbours, and to about 0.03 electron. A positive imbalance makes Vzz more positive, but uneven p orbitals, which aren't counted, often outweigh it.", "Where the asymmetry is near 1, Vzz's sign and axis say little.", "The remaining notes are on the crystal's structure and ground state.", "The crystal's relaxation began in space group P1 with 18 atoms in the primitive cell, and ended within 0.03 Å of the higher symmetry of space group C2.", "The magnetic order is undecided, since the lowest states are too close to rank with confidence.", "The gap depends on the order: in r²SCAN+U and on the same k-points, another state, with opposed spins and no net moment, has a gap that is 0.06 eV wider."]}, "run_times": {"this_property": ["r²SCAN+U single point with electric field gradients (18 atoms, 216 k-points, spin-polarised): 76 s on 16 vCPUs (AMD EPYC).", "r²SCAN+U single point (18 atoms, 216 k-points, spin-polarised): 1.7 min on 16 vCPUs (AMD EPYC).", "Together these used 47 vCPU-minutes."]}}